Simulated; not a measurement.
{"formula": "HfNiGe", "space_group": "Pnma", "property": "core-level shift in X-ray photoemission", "of": {"line": "Hf 4f", "reference": "hafnium, in space group 194"}, "method": {"name": "r²SCAN without spin–orbit coupling, with a core electron lifted to the Fermi level on one atom in a supercell of 48 atoms, and the valence electrons relaxed (ΔSCF). Our own script subtracts the reference crystal's result", "program": "VASP 6.6.1", "known_error": "In our tests on 43 lines of metals it missed the measured shifts by 0.3 eV on average, and Pd's and Pt's in intermetallics were about 0.6 too high."}, "notes": ["A positive shift is a higher binding energy than the reference's. The initial-state part is from the level's depth in the ground state, and the screening part is positive where the hole is screened less well than in the reference. Satellites, vibrations and surfaces are left out.", "The level's depth is from the crystal's own cell, and the screening part from two runs of the supercell with the same settings, with the hole and without. There the hole's atom is a species of its own, and the others may have softer PAW files.", "The reference was calculated at its measured structure.", "The remaining notes are on the crystal's structure and ground state.", "A real form can lie above another if it is made at high pressure or temperature. DFT can also misrank two forms, as r²SCAN puts rutile above anatase, and hcp Co above bcc."], "structure": {"cell": {"a": 6.49, "b": 3.848, "c": 7.269}, "sites": [["Hf", "4c", 0.0184, 0.25, 0.1902], ["Ni", "4c", 0.1389, 0.25, 0.5622], ["Ge", "4c", 0.2652, 0.25, 0.8851]], "relaxed_in": "r²SCAN", "starting_structure": "a calculated one from the Materials Project"}, "values": {"binding_energy_from_the_fermi_level_eV": 14.55, "binding_energy_shift_eV": 0.35, "initial_state_part_eV": 0.22, "screening_part_eV": 0.13, "counted_from": "the Fermi level", "reference_counted_from": "the Fermi level"}, "ground_state": {"method": "r²SCAN", "program": "our DFT code", "energy_above_hull_meV_per_atom": 37, "magnetic_order": "none"}, "notes_on_the_results": {"notes": ["The remaining notes are on the crystal's structure and ground state.", "The crystal lies 37 meV per atom above another structure of this formula, one built by analogy with a form of HfNiSn, in space group F-43m."]}, "run_times": {"this_property": ["VASP, r²SCAN ground state with its core levels, 2 runs: 29 s (2 atoms, 5,733 k-points) and 6.7 min (12 atoms, 500 k-points) on 16 vCPUs (AMD EPYC).", "VASP, r²SCAN ΔSCF core-level binding energy from a ground state and a core-hole run, 2 runs: 8.0 min (36 atoms, 48 k-points) and 23 min (48 atoms, 32 k-points) on 16 vCPUs (AMD EPYC).", "Together these used 10 vCPU-hours.", "Its runs, timed or not, include those on its reference."]}}